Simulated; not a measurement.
{"formula": "Mg3ZnO4", "space_group": "P4/mmm", "property": "point defect", "of": {"defect": "Zn on Mg's site", "site": ["Mg", "1a", 0, 0, 0]}, "method": {"name": "r²SCAN supercell at one k-point, searched from several starting structures in PBEsol, corrected for its size, and set against HSE06's band edges", "program": "VASP 6.6.1, with our DFT code for the band edges and the permittivity, and pydefect 0.10.1 for the correction", "known_error": "This sort of defect wasn't checked systematically, but donors' levels deeper than 0.1 eV were 0.4 eV from measured ones on average, and anion vacancies' 0.6 eV; formation energies were 0.5 eV off for Schottky and Frenkel pairs, nearly all in halides, and a like calculation of neutral oxygen vacancies was 0.8 eV off."}, "notes": ["An electron that might trap itself beside it wasn't sought. Only the nearest neighbours are listed, so longer bonds may be left out.", "The remaining notes are on the crystal's structure and ground state.", "The gap in r²SCAN is typically 20 to 30% too narrow, by our tests."], "caution": "Some of these results are doubtful; see the notes after them.", "values": {"stable_charges": null, "transition_levels": null, "formation_energy_with_fermi_level_at_valence_band_top_eV": null, "formation_energy_with_fermi_level_in_mid_gap_eV": null}, "structure": {"cell": {"a": 2.987, "c": 8.439}, "sites": [["Mg", "1a", 0, 0, 0], ["Mg", "2h", 0.5, 0.5, 0.2505], ["Zn", "1b", 0, 0, 0.5], ["O", "1c", 0.5, 0.5, 0], ["O", "1d", 0.5, 0.5, 0.5], ["O", "2g", 0, 0, 0.2476]], "relaxed_in": "r²SCAN", "starting_structure": "a calculated one from the Alexandria database"}, "ground_state": {"method": "r²SCAN", "program": "our DFT code", "energy_above_hull_meV_per_atom": 24, "magnetic_order": "none"}, "notes_on_the_results": {"notes": ["Charges from +2 to −2 were calculated, in a supercell of 96 atoms whose images lie 10.3 Å apart. There, at one mean-value k-point, away from Γ, VASP relaxed 16 defect structures with PBEsol, and then, with r²SCAN, the best at each charge that the defect held. A relaxation stops, often at its first step in the second functional, once it is predicted to gain under 4 meV more in the first or 8 meV in the second, and that gain is counted. One that runs out of steps may have up to 50 meV left. The size correction (after Kumagai and Oba) uses a static permittivity of 11.9 to 12.4 by axis. Of two sites it is on the one that is lowest at a charge of 0, by 0.05 eV in PBEsol. Its other charges were started only there, and on another site its levels may differ.", "The band edges are HSE06's, by our DFT code, 4.5 eV apart. Aligned by the mean electrostatic potential, HSE06's valence-band top lies 1.00 eV below r²SCAN's, and its conduction-band bottom 0.18 eV above r²SCAN's, whose gap is 3.35 eV with the supercell's settings. Unless it is said below, a deep level stays put while those edges move, so its depth changes by that edge's shift.", "The defect's levels aren't settled, since the search for a trapped hole found only one that has at most a quarter of its orbital on any one atom, and whose depth this method can't give.", "What follows is what came out all the same, and none of it is settled. The states that are counted give no level in the gap.", "At a charge of 0, it has 6 O at 2.11 to 2.14 Å, where Mg had 6 O at 2.10 Å.", "Formation energy, not settled: 0.26 eV with the Fermi level in mid-gap (0.26 eV at the valence-band top and 0.26 eV at the conduction-band bottom), under the conditions of growth that favour the defect most, with chemical potentials, counted from the elements at 0 K, of 0.00 eV for Zn and −2.67 eV for Mg, in equilibrium with solid MgO from the Materials Project and solid ZnO from the Materials Project. These energies put the crystal 24 meV per atom above its competing phases of other formulas, which is within the functional's error, so it is taken as level with them, which narrows the chemical potentials' range or fixes them.", "These further numbers aren't settled. At a charge of +1 the search for a trapped hole found one that is bound by 0.19 eV, but only 25% of it lies on its leading atom. The distortion that traps the hole costs 0.74 eV, so that its light would peak at 3.59 eV.", "Another form of this crystal is 2 meV per atom lower, so this one may be unstable to a distortion that this supercell can't hold."]}, "run_times": {"this_property": ["Our DFT code, r²SCAN single point (8 atoms, 128 k-points): 5 s on 4 vCPUs (AMD EPYC).", "Our DFT code, HSE06 single point with band energies (8 atoms, 147 k-points, bands at 3 k-points): 23 s on 16 vCPUs (AMD EPYC).", "Our DFT code, r²SCAN single point with band energies (8 atoms, 288 k-points, bands at 4 k-points): 7 s on 4 vCPUs (AMD EPYC).", "Our DFT code, r²SCAN DFPT Γ-point phonons, permittivity and Born charges with their ground state (8 atoms, 128 k-points, further k-points of its own for the field's response): 21 s on 4 vCPUs (AMD EPYC).", "pydefect, finite-size charge corrections, 17 runs: 2 to 4 s each on 4 vCPUs, summing to 41 s.", "Its runs, timed or not, include those on the perfect crystal, and any on an element, but not those behind its hull of competing phases."]}}